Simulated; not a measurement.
{"formula": "CrWO4", "space_group": "Pc", "property": "orbital make-up of the electronic states", "method": {"name": "r²SCAN+U (U = 1 eV on Cr and 3 eV on W), with Löwdin's projections of the states", "program": "our DFT code", "known_error": "In our tests on eleven compounds of Cr to Ni, VASP's U, which acts on other orbitals than our DFT code's, gave the d states 1 to 9 points more of the valence edge, in one made the lowest empty state another band's, and moved the d states' centre up by up to 0.4 eV and the anion's p down by up to 0.6 in the five where those were compared, while another choice of orbitals often changes a share by 10 to 60% of itself."}, "notes": ["Our DFT code projects the states on free atoms' orbitals, made orthogonal by Löwdin's method, and our own script averages over energy, so counts and shares are approximate.", "A shell's centre is the mean energy of the middle 80% of its filled states, over all its element's atoms, and its marks are the means around their 10% and 90% points. Its count includes its share of the bonds, so a formally empty shell has one too.", "What a shell has below the lowest energy that is counted, as in the 2s bands of N, O and F, is left out, so its count can be short.", "Energies are from the valence-band top, and states are counted down to −12 eV. A shell may have gaps between its marks, so its centre is a mean and needn't be a level. Weight in a distant band can pull a mark far out, and the centre too.", "The U lowers the filled states of the shell that it acts on and raises the empty ones, so these figures depend on its size.", "The shares of the highest filled and the lowest empty state are means over any states that are degenerate with them. Those within 0.3 eV can differ, since a flatter band nearby can outweigh that state.", "The rest of the states lies in shells that aren't named, such as most elements' outer s, or in no orbital, as between the atoms. Most metals' empty p shells aren't projected on, so their neighbours' counts and shares take in part of that weight.", "These states are calculated without spin–orbit coupling, which would split W 5d.", "The remaining notes are on the crystal's structure and ground state.", "The gap in r²SCAN+U may be too narrow, but a U on Mo or W can also open a gap in a crystal that is really a metal.", "The magnetic orders were compared without spin–orbit coupling, which is strong on W, and can change which is lowest.", "r²SCAN+U can choose the wrong magnetic order, or give one to a crystal that really has none.", "With a U, an order of the d orbitals can distort a crystal far more than it really does."], "caution": "The crystal's structure or ground state is in some doubt; see the notes after the results.", "structure": {"cell": {"a": 4.561, "b": 5.525, "c": 5.056, "beta": 90.84}, "sites": [["Cr", "2a", 0, 0.1465, 0], ["W", "2a", 0.4986, 0.3367, 0.5098], ["O", "2a", 0.2241, 0.1181, 0.3355], ["O", "2a", 0.2654, 0.3849, 0.8318], ["O", "2a", 0.7191, 0.38, 0.1716], ["O", "2a", 0.767, 0.1234, 0.6585]], "relaxed_in": "r²SCAN+U (U = 1 eV on Cr and 3 eV on W)", "starting_structure": "a calculated one from the Open Quantum Materials Database"}, "values": {"filled_shells": {"Cr 3d": {"electrons_per_atom": 4.0, "centre_eV": -3.56, "lower_mark_eV": -7.0, "upper_mark_eV": -1.6}, "W 5d": {"electrons_per_atom": 3.2, "centre_eV": -5.6, "lower_mark_eV": -8.0, "upper_mark_eV": -0.8}, "O 2p": {"electrons_per_atom": 4.9, "centre_eV": -5.12, "lower_mark_eV": -7.6, "upper_mark_eV": -2.8}}, "shares_within_0.3_eV_of_the_valence_band_top_percent": {"W 5d": 44, "O 2p": 40, "Cr 3d": 11, "the rest": 5}, "shares_within_0.3_eV_of_the_conduction_band_bottom_percent": {"W 5d": 54, "Cr 3d": 24, "O 2p": 18, "the rest": 5}, "shares_of_the_highest_filled_state_percent": {"O 2p": 44, "W 5d": 39, "Cr 3d": 12, "the rest": 4}, "shares_of_the_lowest_empty_state_percent": {"W 5d": 55, "Cr 3d": 27, "O 2p": 14, "the rest": 4}, "other_spins_edge_below_the_valence_band_top_eV": 2.55, "other_spins_edge_above_the_conduction_band_bottom_eV": 0.71, "top_and_bottom_have_opposite_spins": false}, "ground_state": {"method": "r²SCAN+U", "program": "our DFT code", "energy_above_hull_meV_per_atom": 47, "magnetic_order": "ferromagnetic", "kind_of_order_is_decided_in_this_method": false}, "notes_on_the_results": {"notes": ["The remaining notes are on the crystal's structure and ground state.", "The crystal's structure is within 0.1 Å of space group P2/c.", "The crystal's relaxation began in space group P2/c with 12 atoms in the primitive cell, and didn't keep that symmetry.", "The crystal lies 47 meV per atom above another structure of this formula, one from the Materials Project in space group Cmmm.", "The magnetic order is undecided, since the lowest states are too close to rank with confidence.", "The gap depends on the order: in r²SCAN+U and on the same k-points, another state, with opposed spins and no net moment, has a gap that is 0.67 eV wider.", "The electrons with a U may settle in several states, and this is the lowest that a search found in this cell.", "A U works against bonds between atoms of Mo or W, and favours moments in their place. In this crystal, atoms of Mo or W have moments, and their polyhedra share edges or faces. Not all such neighbours really bond. But if these do, their moments, their couplings and the gap may be false, and a form with shorter bonds may be more stable. An oxide may also seem much more stable than it is: of 36 with such moments, the U lowered the energy above the hull in 28, and by over 100 meV per atom in 11."]}, "run_times": {"this_property": ["Our DFT code, r²SCAN+U single point with density of states (12 atoms, 252 k-points, 1,320-point k-mesh for the density of states, spin-polarised): 2.6 min on 16 vCPUs (Intel Xeon)."]}}